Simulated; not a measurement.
{"formula": "CaZn2Sb2", "space_group": "P-3m1", "property": "point defect", "of": {"defect": "interstitial H"}, "method": {"name": "r²SCAN+rVV10 supercell at one k-point, searched from several starting structures in PBEsol, corrected for its size, and set against HSE06's band edges", "program": "VASP 6.6.1, with our DFT code for the band edges and the permittivity, and pydefect 0.10.1 for the correction", "known_error": "Hydrogen's levels were 0.07 eV from measured ones on average in eight semiconductors; formation energies were 0.5 eV off for Schottky and Frenkel pairs, nearly all in halides, and a like calculation of neutral oxygen vacancies was 0.8 eV off."}, "notes": ["H₂ is taken as no richer than at 1000 K and 1 bar, and all else is at 0 K.", "The remaining notes are on the crystal's structure and ground state.", "With spin–orbit coupling a gap in r²SCAN+rVV10 is usually too narrow, so it needn't be nearer the real one than the gap without."], "caution": "Some of these results are doubtful; see the notes after them.", "values": {"host_band_gap_eV": 0.5, "stable_charges": [1, -1], "further_charges_may_be_stable": true, "transition_levels": [{"charges": "+1/-1", "above_valence_band_eV": 0.03, "below_conduction_band_eV": 0.48}], "formation_energy_with_fermi_level_at_valence_band_top_eV": {"+1": 1.65, "-1": 1.7}, "formation_energy_with_fermi_level_in_mid_gap_eV": 1.45, "growth_for_these_energies": {"favours_the_defect": "most", "chemical_potentials_from_elements_at_0_K_eV": {"H": -0.71}, "in_equilibrium_with": ["H₂ gas at 1000 K and 1 bar"]}}, "structure": {"cell": {"a": 4.42, "c": 7.413}, "sites": [["Ca", "1a", 0, 0, 0], ["Zn", "2d", "1/3", "2/3", 0.3684], ["Sb", "2d", "1/3", "2/3", 0.7422]], "relaxed_in": "r²SCAN+rVV10", "starting_structure": "a measured one from the Crystallography Open Database"}, "ground_state": {"method": "r²SCAN+rVV10", "program": "our DFT code", "energy_above_hull_meV_per_atom": 0, "magnetic_order": "none"}, "notes_on_the_results": {"notes": ["Charges from +1 to −1 were calculated, in a supercell of 50 atoms whose images lie 10.7 Å apart. There, at one mean-value k-point, away from Γ, VASP relaxed ten defect structures with PBEsol, and then, with r²SCAN+rVV10, the best at each charge that the defect held. A relaxation stops, often at its first step in the second functional, once it is predicted to gain under 4 meV more in the first or 8 meV in the second, and that gain is counted. One that runs out of steps may have up to 50 meV left. The size correction (after Kumagai and Oba) uses a static permittivity of 19 to 22 by axis, from our DFT code's perturbation theory with r²SCAN. That functional gives this crystal a direct gap of only 0.16 eV, so the permittivity is a rough one, from a coarse k-mesh that avoids the points of high symmetry.", "Aligned by the mean electrostatic potential, HSE06's valence-band top lies 0.13 eV below r²SCAN+rVV10's, and its conduction-band bottom 0.24 eV above r²SCAN+rVV10's, whose gap is 0.14 eV with the supercell's settings. Spin–orbit coupling is left out, and may narrow that gap by up to a few tenths of an eV. Unless it is said below, a deep level stays put while those edges move, so its depth changes by that edge's shift.", "The level (+1/−1) takes more than one electron at once, but there the charge 0 lies 0.02 eV higher by a hydrogen-like estimate, so near that a negative U isn't shown.", "At a charge of +1, it has 1 Sb at 1.81 Å, and one Zn atom has moved 0.8 Å away from it. At a charge of −1, it has 1 Zn at 1.83 Å and 3 Ca at 2.30 to 2.33 Å.", "The level (+1/−1) lies so near the valence-band top that the charge +1 may not be stable. Only its likeliest places were calculated, so a lower one may have been missed. Only the nearest neighbours are listed, so longer bonds may be left out.", "The remaining notes are on the crystal's structure and ground state.", "In r²SCAN+rVV10, a gap as narrow as this crystal's is often half the real one, or less."]}, "run_times": {"this_property": ["Our DFT code, r²SCAN single point, 2 runs (5 atoms): 6 s (75 k-points) and 7 s (375 k-points) on 4 vCPUs (AMD EPYC).", "Our DFT code, r²SCAN single point with band energies, 3 runs (5 atoms, 240 k-points): from 7 s (bands at 3 k-points) to 18 s (bands at 139 k-points) on 4 vCPUs, summing to 33 s.", "Our DFT code, HSE06 single point (5 atoms, 144 k-points): 20 s on 16 vCPUs (AMD EPYC).", "Our DFT code, HSE06 single point with band energies (5 atoms, 144 k-points, bands at 4 k-points): 43 s on 16 vCPUs (AMD EPYC).", "Our DFT code, r²SCAN single point with band energies (5 atoms, 196 k-points, bands at 4 k-points): 7 s on 4 vCPUs (AMD EPYC).", "Our DFT code, r²SCAN DFPT permittivity and Born charges with their ground state (5 atoms, 75 k-points): 2.3 min on 4 vCPUs (AMD EPYC).", "Our DFT code, r²SCAN DFPT Γ-point phonons with their ground state (5 atoms, 75 k-points): 4.5 min on 4 vCPUs (AMD EPYC).", "pydefect, finite-size charge corrections, 10 runs: 2 s each on 4 vCPUs (AMD EPYC), summing to 20 s.", "Its runs, timed or not, include those on the perfect crystal, and any on an element, but not those behind its hull of competing phases."]}}